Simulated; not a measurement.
{"material": "P-3m1 Ni₂In₃(01-11) on Fm-3m NdS(100)", "family": "joints between two conductors", "design": {"substrate": "NdS", "film": "Ni2In3", "fit": 1}, "method": "One abrupt interface between two stoichiometric slabs in vacuum, at 0 K, with the film strained to the substrate. Indices are on the axes of each space group's standard setting. Each crystal was relaxed beforehand in r²SCAN+rVV10 in VASP. The learned potential PET-MAD ranked its faces and endings, and with D3 chose the arrangement, and but for magnetic metals and some other magnets set the film's thinning and inner displacements and each slab's far face, which DFT holds as they are. r²SCAN+rVV10 in our DFT code (PAW, 480 eV, dipole correction) relaxed up to 6 Å on each side of the interface, and the same atoms of each slab alone, for up to three pairs of endings. The values are those of the pair with the highest work of separation less the cost of its two cuts, which is the potential's less what the bare slabs gain in DFT.", "check_against_measurements": {"summary": "The works were compared with published values for 30 pairs. The 6 pairs of solid elements, whose values rest on estimated surface energies, were 0.27 J/m² off (root mean square), but the 24 of a metal on a carbide, nitride or boride, mostly measured as liquid drops and then raised by 28% (the median by which the solid metals' calculated surface energies exceed their liquids' measured surface tensions), were 1.3 J/m² too high on average, and their differences hardly beat predicting none (1.15 against 1.26 J/m²). The work functions of 41 faces, nearly all of elements, were 0.31 eV off, and 0.11 eV too low on average. Works between other compounds, and the distance, are unchecked. About a fifth of the library was added after this comparison: most of its magnets, ordered alloys and semimetals, every crystal of over 24 atoms, and those with Pr, Nd or a noble gas.", "properties": {"work of separation": {"bar": "missed, with an error in a change of 1.18 J/m², against a bar of 0.45 and 1.44 for predicting no change", "least_change_taken_as_resolved": "1.45 J/m²"}, "contact potential": {"bar": "missed, with an error in a change of 0.41 eV, against a bar of 0.30 and 0.82 for predicting no change", "least_change_taken_as_resolved": "0.45 eV"}}}, "warnings": ["The 4f electrons of Nd are held in the core, as for a trivalent atom, by pslibrary's PAW files with an added f projector that was set by agreement with VASP.", "Nothing tests how far the two crystals would react in time, or whether this interface could be grown. Other faces, endings or oxygen contents can give very different values."], "substrate": {"formula": "NdS", "space_group": "Fm-3m", "lattice_lengths_A": [5.735, 5.735, 5.735], "face": "(100)", "cells_in_the_ending": 1, "outer_planes_before_relaxing": "NdS, NdS at 2.9 Å", "on_the_relaxed_bare_face": "each element's outermost atom lies at a depth of 0.0 Å for S and 0.3 Å for Nd", "bare_work_function_eV": 2.28}, "film": {"formula": "Ni2In3", "space_group": "P-3m1", "lattice_lengths_A": [4.377, 4.377, 5.264], "face": "(01-11)", "cells_in_the_ending": 1, "outer_planes_before_relaxing": "In, Ni at 0.4 Å, In at 1.0 Å, Ni at 1.6 Å", "on_the_relaxed_bare_face": "each element's outermost atom lies at a depth of 0.0 Å for In and 0.5 Å for Ni", "note": "The lattice lengths are the unstrained crystal's, and the bare levels the strained film's.", "bare_work_function_eV": 4.28}, "fit": "3 cells of Ni₂In₃(01-11) on 5 of NdS(100), with [1-101] along [01-3], in 82.2 Å² and 110 atoms; the film is strained by −1.1% and −2.3% in the plane and +1.6% along its normal", "values": {"work_of_separation_J_per_m2": 1.17, "shortest_distance_across_A": 2.72, "contact_potential_eV": 2.0}, "standard_errors": {}, "definitions": {"work_of_separation_J_per_m2": "The energy to part the interface into two relaxed slabs, with the film still strained.", "shortest_distance_across_A": "The shortest distance between an atom of the substrate and one of the film.", "contact_potential_eV": "The film's work function less the substrate's, on the bare faces that join."}, "search": ["the learned potential PET-MAD, with D3's dispersion, relaxed 32 placings, and has a work of separation of 1.33 J/m² for this one", "NdS ends, before relaxing and in one cell of its face, in NdS, NdS at 2.9 Å", "Ni₂In₃ ends, before relaxing and in one cell of its face, in In, Ni at 0.4 Å, In at 1.0 Å, Ni at 1.6 Å", "the potential has no spin, and was given La in place of Nd"], "other_endings": [], "bonding": "shortest distance across 2.72 Å (Ni–Nd, the film's atom first); contacts within 1.17 times their covalent radii and 0.7 Å of both atoms' shortest: Ni–Nd 6.1 per nm² at 2.72–3.66 Å, In–Nd 8.5 per nm² at 3.19–3.88 Å", "structure": {"cell_A": [[4.056, 8.111, 0.0], [-8.111, 4.056, 0.0], [0.0, 0.0, 40.32]], "symbols": "Nd S Nd S Nd S Nd S Nd S Nd S Nd S Nd S Nd S Nd S Nd S Nd S Nd S Nd S Nd S Nd S Nd S Nd S Nd S Nd S Nd S Nd S Nd S Nd S Nd S In Ni In Ni In In Ni In Ni In In Ni In Ni In In Ni In Ni In In Ni In Ni In In Ni In Ni In In Ni In Ni In In Ni In Ni In In Ni In Ni In In Ni In Ni In In Ni In Ni In In Ni In Ni In", "substrate_atoms": 50, "positions_from_the_learned_potential_A": [[-4.06, 4.06, 7.49], [-2.03, 6.09, 7.23], [-2.03, 6.09, 10.3], [-4.06, 4.06, 10.32], [-4.06, 4.06, 13.26], [-2.03, 6.08, 13.26], [-2.02, 6.07, 16.22], [-4.05, 8.11, 16.3], [-4.15, 4.12, 19.94], [-2.06, 6.05, 19.11], [-4.06, 8.12, 7.49], [-2.03, 10.15, 7.23], [-2.03, 10.14, 10.3], [-4.06, 8.12, 10.32], [-4.06, 8.11, 13.26], [-2.03, 10.14, 13.26], [-2.02, 10.14, 16.15], [4.05, 8.11, 16.3], [-4.07, 8.11, 19.32], [-1.92, 10.13, 18.94], [-0.0, 0.01, 7.49], [-6.08, 6.09, 7.23], [-6.08, 6.09, 10.3], [-0.0, 0.01, 10.32], [0.0, 0.0, 13.26], [-6.08, 6.08, 13.26], [-6.08, 6.08, 16.16], [-0.01, 4.04, 16.32], [-4.0, 12.08, 19.36], [-6.05, 6.04, 18.97], [-0.0, 4.06, 7.49], [2.03, 6.09, 7.23], [2.03, 6.09, 10.3], [-0.0, 4.06, 10.32], [-0.0, 4.06, 13.26], [2.03, 6.08, 13.26], [2.02, 6.08, 16.2], [-0.0, 8.1, 16.3], [0.06, 3.98, 19.57], [1.99, 6.1, 19.11], [-0.0, 8.12, 7.49], [-2.03, 2.04, 7.23], [-2.03, 2.03, 10.3], [-0.0, 8.12, 10.32], [-0.0, 8.11, 13.26], [-2.03, 2.03, 13.26], [-2.04, 2.02, 16.26], [-4.05, 4.06, 16.26], [-0.03, 8.13, 19.76], [-2.09, 2.05, 19.18], [-1.38, 3.38, 33.09], [-3.48, 4.93, 32.58], [-4.19, 2.44, 32.46], [0.78, 4.1, 31.58], [-1.42, 5.62, 31.17], [-4.01, 4.76, 30.05], [0.57, 6.29, 29.67], [-0.05, 3.82, 29.08], [-2.0, 5.43, 28.44], [-2.86, 2.89, 28.09], [0.01, 6.07, 26.95], [-0.87, 3.56, 26.58], [-2.84, 5.17, 25.93], [-3.44, 2.7, 25.39], [1.14, 4.21, 24.96], [-1.45, 3.37, 23.9], [-3.66, 4.89, 23.34], [-5.41, 6.57, 22.48], [0.6, 4.06, 22.34], [-1.54, 5.64, 22.02], [-4.08, 11.49, 33.09], [1.93, 8.99, 32.58], [1.22, 6.5, 32.46], [-5.98, 4.1, 31.58], [-0.07, 1.56, 31.17], [1.4, 8.82, 30.05], [-6.19, 6.29, 29.67], [-6.81, 3.82, 29.08], [-0.65, 1.37, 28.44], [2.54, 6.94, 28.09], [-6.76, 6.1, 26.94], [-3.55, 11.67, 26.59], [-1.46, 1.09, 25.96], [1.98, 6.74, 25.35], [-5.62, 4.26, 24.94], [-4.1, 11.45, 23.88], [1.78, 8.88, 23.49], [-4.13, 2.41, 22.78], [-6.1, 4.07, 22.29], [-0.18, 1.57, 22.08], [-2.73, 7.44, 33.09], [-4.83, 8.99, 32.58], [-5.54, 6.5, 32.46], [-0.57, 8.16, 31.58], [-2.77, 9.68, 31.17], [-5.36, 8.82, 30.05], [-0.78, 10.34, 29.67], [-1.4, 7.88, 29.08], [-3.35, 9.48, 28.44], [-4.21, 6.94, 28.09], [-1.36, 10.17, 26.94], [-2.21, 7.61, 26.59], [-4.19, 9.2, 25.97], [-4.79, 6.76, 25.32], [-0.2, 8.26, 25.03], [-2.79, 7.48, 23.88], [-5.0, 8.92, 23.44], [1.35, 6.51, 22.61], [-0.68, 8.09, 22.4], [-2.84, 9.71, 21.89]], "relaxed_positions_A": [[-4.06, 4.06, 7.49], [-2.03, 6.09, 7.23], [-2.03, 6.09, 10.3], [-4.06, 4.06, 10.32], [-4.06, 4.06, 13.26], [-2.03, 6.08, 13.26], [-2.02, 6.08, 16.16], [-4.04, 8.12, 16.17], [-4.15, 4.15, 19.79], [-2.05, 6.07, 19.02], [-4.06, 8.12, 7.49], [-2.03, 10.15, 7.23], [-2.03, 10.14, 10.3], [-4.06, 8.12, 10.32], [-4.06, 8.11, 13.26], [-2.03, 10.14, 13.26], [-2.05, 10.16, 16.12], [4.05, 8.13, 16.16], [-4.08, 8.16, 19.06], [-1.89, 10.17, 18.86], [-0.0, 0.01, 7.49], [-6.08, 6.09, 7.23], [-6.08, 6.09, 10.3], [-0.0, 0.01, 10.32], [0.0, 0.0, 13.26], [-6.08, 6.08, 13.26], [-6.07, 6.1, 16.13], [0.0, 4.06, 16.22], [-3.98, 12.12, 19.06], [-6.02, 6.07, 18.92], [-0.0, 4.06, 7.49], [2.03, 6.09, 7.23], [2.03, 6.09, 10.3], [-0.0, 4.06, 10.32], [0.0, 4.06, 13.26], [2.03, 6.08, 13.26], [2.04, 6.09, 16.16], [-0.0, 8.11, 16.2], [0.07, 3.99, 19.31], [2.0, 6.14, 19.02], [-0.0, 8.12, 7.49], [-2.03, 2.04, 7.23], [-2.03, 2.03, 10.3], [-0.0, 8.12, 10.32], [0.0, 8.11, 13.26], [-2.03, 2.03, 13.26], [-2.02, 2.02, 16.2], [-4.04, 4.06, 16.17], [-0.03, 8.16, 19.58], [-2.1, 2.09, 19.04], [-1.41, 3.35, 32.9], [-3.51, 4.9, 32.39], [-4.22, 2.41, 32.26], [0.75, 4.07, 31.39], [-1.45, 5.59, 30.98], [-4.03, 4.73, 29.85], [0.54, 6.26, 29.47], [-0.08, 3.79, 28.88], [-2.03, 5.4, 28.24], [-2.89, 2.86, 27.9], [-0.0, 6.06, 26.76], [-0.9, 3.53, 26.4], [-2.84, 5.15, 25.72], [-3.43, 2.68, 25.17], [1.12, 4.19, 24.76], [-1.45, 3.31, 23.65], [-3.66, 4.86, 23.12], [-5.45, 6.55, 22.32], [0.6, 4.05, 22.15], [-1.51, 5.61, 21.82], [-4.11, 11.46, 32.9], [1.9, 8.96, 32.39], [1.19, 6.47, 32.26], [-6.01, 4.07, 31.39], [-0.09, 1.53, 30.98], [1.37, 8.78, 29.85], [-6.22, 6.26, 29.47], [-6.84, 3.79, 28.88], [-0.68, 1.34, 28.24], [2.52, 6.91, 27.9], [-6.77, 6.08, 26.75], [-3.57, 11.64, 26.42], [-1.48, 1.06, 25.77], [1.97, 6.72, 25.13], [-5.62, 4.24, 24.75], [-4.1, 11.45, 23.66], [1.79, 8.87, 23.3], [-4.13, 2.38, 22.56], [-6.08, 4.05, 22.15], [-0.13, 1.54, 21.82], [-2.76, 7.41, 32.9], [-4.86, 8.96, 32.39], [-5.57, 6.47, 32.26], [-0.6, 8.13, 31.39], [-2.8, 9.64, 30.98], [-5.39, 8.78, 29.85], [-0.81, 10.31, 29.47], [-1.43, 7.85, 28.88], [-3.38, 9.45, 28.24], [-4.24, 6.91, 27.9], [-1.37, 10.14, 26.75], [-2.23, 7.58, 26.42], [-4.19, 9.19, 25.76], [-4.79, 6.75, 25.13], [-0.22, 8.24, 24.83], [-2.79, 7.44, 23.65], [-5.0, 8.91, 23.24], [1.34, 6.49, 22.41], [-0.68, 8.08, 22.22], [-2.83, 9.68, 21.71]], "largest_force_eV_per_A": 0.046}, "run_times": ["structure search with the learned potential PET-MAD and D3 (110 atoms): 144 s on 16 vCPUs (Intel Xeon).", "r²SCAN+rVV10 relaxation of a slab in our DFT code, 3 runs (50 to 110 atoms): 64 to 354 s each on 16 vCPUs (Intel Xeon).", "r²SCAN+rVV10 single point of a slab in our DFT code, 3 runs (50 to 110 atoms): 59 to 413 s each on 16 vCPUs (Intel Xeon)."]}